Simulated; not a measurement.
{"formula": "Cu2In2Se3S", "space_group": "C2", "property": "point defect", "of": {"defect": "Cu vacancy"}, "method": {"name": "DD-RSH-CAM supercell at one k-point, with the atoms held where r²SCAN left them after a search in PBEsol, and corrected for its size", "program": "VASP 6.6.1, with our DFT code for the band gap and the permittivities, and pydefect 0.10.1 for the correction", "known_error": "This sort of defect wasn't checked systematically, but donors' levels deeper than 0.1 eV were 0.4 eV from measured ones on average, and anion vacancies' 0.2 eV."}, "notes": ["Those differ slightly, which adds to the error of any difference between the runs, and can by itself fail a check.", "A shallow level's depth isn't the hybrid's own, since the model takes its mass and permittivity from the study in r²SCAN.", "The remaining notes are on the crystal's structure and ground state.", "r²SCAN puts Cu's and Ag's filled d levels too high, so such a compound's gap is typically 0.6 to 1.1 eV too narrow, and can close."], "caution": "Some of these results are doubtful; see the notes after them.", "values": {"host_band_gap_eV": 1.23, "stable_charges": [0, -1], "transition_levels": [{"charges": "0/-1", "above_valence_band_eV": 0.04, "below_conduction_band_eV": 1.2, "kind": "shallow acceptor"}]}, "structure": {"cell": {"a": 12.878, "b": 5.727, "c": 5.736, "beta": 116.42}, "sites": [["Cu", "4c", 0.118, 0, 0.8516], ["In", "4c", 0.1237, 0.4808, 0.3776], ["Se", "2a", 0, 0.7674, 0], ["Se", "4c", 0.2502, 0.2362, 0.2175], ["S", "2b", 0, 0.215, 0.5]], "relaxed_in": "r²SCAN", "starting_structure": "a calculated one, made by putting other elements into a structure from the Materials Project or the Crystallography Open Database and relaxing it with the learned potential PET-OMat"}, "ground_state": {"method": "r²SCAN", "program": "our DFT code", "energy_above_hull_meV_per_atom": 2, "magnetic_order": "none"}, "notes_on_the_results": {"notes": ["Charges from +1 to −1 were calculated, in a supercell of 48 atoms whose images lie 10.7 Å apart. There, at one mean-value k-point, away from Γ, VASP relaxed six defect structures with PBEsol, and then, with r²SCAN, the best at each charge that the defect held. A relaxation stops, often at its first step in the second functional, once it is predicted to gain under 4 meV more in the first or 8 meV in the second, and that gain is counted. One that runs out of steps may have up to 50 meV left. The size correction (after Kumagai and Oba) uses a static permittivity of 12.3 to 13.2 by axis, from our DFT code's perturbation theory with r²SCAN. That functional gives this crystal a direct gap of only 0.15 eV, so the permittivity is a rough one, from a coarse k-mesh that avoids the points of high symmetry.", "VASP then ran DD-RSH-CAM on two of the defect's structures and on the perfect cell, with the atoms held. Those are the states that were stable in r²SCAN or might become so, and the hybrid hasn't tested any other charge. The valence-band top is the perfect cell's highest level, moved by r²SCAN's step from its k-point to the true top, and the gap of 1.2 eV is DD-RSH-CAM's by our DFT code. DD-RSH-CAM's share of exact exchange falls from 100% at short range to 8% at long range, which is the inverse of the crystal's electronic permittivity, and is half way between at 0.4 Å. In our tests DD-RSH-CAM gives Cu₂O its measured gap, but makes those of CuCl, CuBr and CuI 0.5 to 0.8 eV too wide.", "As the Fermi level rises through the gap, the defect's charge goes from 0 to −1. (0/−1) is shallow: no deeper state of its hole was found, and a hydrogen-like model with a calculated band mass of 0.44 free-electron masses binds it by roughly 0.037 eV. No positive state was found to be stable in the gap.", "Counting from the valence-band top, the study from r²SCAN's energies, in HSE06's gap of 0.9 eV, has (0/−1) shallow, about 0.037 eV from the valence-band top by a hydrogen-like model.", "At a charge of −1, its nearest S (at first 2.27 Å away) moves by under 0.05 Å on average, and its 3 nearest Se (at first 2.44 Å away) move about 0.1 Å inwards.", "In DD-RSH-CAM some of the charge is in a band at a charge of 0, so that state is left out.", "These further numbers aren't settled. A state at a charge of 0 isn't counted, since some of the charge is in a band. If it is counted, then by DD-RSH-CAM's own states, at 0 and −1, (0/−1) lies 0.14 eV above the valence-band top. The energy of so spread a hole depends on the cell. At its one k-point, the perfect crystal's highest filled level lies 0.13 eV below the valence-band top, and the hole gains up to 0.15 eV by exchange with itself."]}, "run_times": {"this_property": ["Our DFT code, r²SCAN DFPT permittivity and Born charges with their ground state (8 atoms, 200 k-points, 10×10×10 k-mesh for the density and further k-points of its own for the field's response): 3.8 min on 16 vCPUs (AMD EPYC).", "Our DFT code, RPA@r²SCAN dielectric matrix at one q-point with its ground state (8 atoms, 4 k-points, 790 empty bands, 150 eV screening cutoff): 15 s on 16 vCPUs (AMD EPYC).", "Our DFT code, DD-RSH-CAM single point (8 atoms, 75 k-points): 88 s on 16 vCPUs (AMD EPYC).", "Our DFT code, r²SCAN single point (8 atoms, 48 k-points): 13 s on 4 vCPUs (AMD EPYC).", "Our DFT code, HSE06 single point, 2 runs (8 atoms, 75 k-points): 71 s to 1.7 min each on 16 vCPUs (AMD EPYC).", "Our DFT code, HSE06 single point with band energies (8 atoms, 75 k-points, bands at 5 k-points): 98 s on 16 vCPUs (AMD EPYC).", "Our DFT code, r²SCAN single point with band energies (8 atoms, 5×5×5 k-mesh, bands at 4 k-points): 17 s on 4 vCPUs (AMD EPYC).", "Our DFT code, r²SCAN DFPT permittivity and Born charges with their ground state (8 atoms, 50 k-points): 2.9 min on 16 vCPUs (AMD EPYC).", "Our DFT code, r²SCAN DFPT Γ-point phonons with their ground state (8 atoms, 50 k-points): 15 min on 16 vCPUs (AMD EPYC).", "pydefect, finite-size charge corrections, 6 runs: 2 s each on 4 vCPUs, summing to 12 s.", "Its runs, timed or not, include those on the perfect crystal, and the semilocal search for the defect's structures."]}}